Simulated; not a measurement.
{"material": "amorphous Si₂₀Ge₁₉As₁₅Te₄₆", "family": "selector and phase-change alloys", "design": {"base": "Te", "second": "Si", "second_percent": 20, "third": "Ge", "third_percent": 19, "fourth": "As", "fourth_percent": 15}, "nominal_atomic_percent": {"As": 15.0, "Ge": 19.0, "Si": 20.0, "Te": 46.0}, "method": "One cell of this glass, which learned potentials quenched from the melt and DFT then relaxed. One cell's values scatter about the glass's. The melts were cooled under a load, which was chosen to bring six trial glasses near their measured densities. So fast a quench leaves more disorder than a real glass has, and the composition may really crystallise or unmix. VASP then calculated the cells in r²SCAN+rVV10 at one k-point, without spin. A cell counts as relaxed if no force is over 0.15 eV/Å. A learned potential proposes how the ions follow a strain or a field, and directions in which it slides are pinned. That can leave one cell's modulus a fifth too high. The moduli are Voigt's averages, an upper bound. Neighbours are counted within 0.4 Å of the sum of their covalent radii but not across four-membered rings, and their means are over the atoms. The mean bond length averages each kind of bond's median. The formation energy is from the elements' crystals and molecules, whose runs had their own cutoff and k-meshes, with no correction. The electrons' responses are plain r²SCAN's. The spectrum is of independent electrons on a finer mesh, with the empty bands raised by HSE06's shift. Tauc's line is fitted where α is 100,000 to 400,000 per cm. The index is at 1550 nm, from that spectrum alone. The index leaves out the defects' absorption, below the Tauc gap or under 0.25 eV in r²SCAN. A nearly gapless cell's index can be a fifth from the others'.", "check_against_measurements": {"summary": "Against measurements on chalcogenide films and glasses, this method's mean error, and its root-mean-square error in a change, were: density 3% low and 4% (32 cases, and 1 with no value); Young's modulus 14% low and 20% (32 cases); index 7% high and 11% (18 cases); dielectric constant κ 4% high and 24% (8 cases, and 2 with no value); Tauc gap 22% low and 29% (27 cases). Over amorphous materials of all sorts, they were 1% high and 2% for 50 bond lengths, and 1% high and 13% for 53 coordination numbers. Between like materials the Tauc gap did no better than predicting no change. There were too few cases to judge dielectric constant κ. No formation energy or thermal conductivity was compared.", "properties": {"density": {"bar": "met", "least_change_taken_as_resolved": "10%"}, "Young's modulus": {"bar": "missed, with an error in a change of 20%, against a bar of 13% and 44% for predicting no change", "least_change_taken_as_resolved": "22%"}, "refractive index": {"bar": "missed, with an error in a change of 11%, against a bar of 3.5% and 22% for predicting no change", "least_change_taken_as_resolved": "13%"}, "mean bond length": {"bar": "missed, with an error in a change of 2.7% among films, against a bar of 2% and 22% for predicting no change", "least_change_taken_as_resolved": "4%"}, "mean coordination number": {"bar": "missed, with an error in a change of 13% (15% among films), against a bar of 10% and 69% for predicting no change", "least_change_taken_as_resolved": "17%"}}, "failed": {"Tauc gap, between like materials": "an error in a change of 29%, against a bar of 9% and 24% for predicting no change"}}, "doubts": ["Its gap in r²SCAN is under 0.25 eV on the spectrum's finer mesh, and defect levels often inflate such a cell's ε∞, which here is 13.0."], "atoms_in_the_cell": {"As": 16, "Ge": 19, "Si": 20, "Te": 46}, "density_g_per_cm3": 4.782, "youngs_modulus_gpa": 23.732, "mean_coordination": 2.931, "mean_bond_length_angstrom": 2.549, "formation_energy_ev_per_atom": 0.051, "static_dielectric_constant": 18.019, "refractive_index": 3.778, "tauc_gap_ev": 0.599, "bulk_modulus_gpa": 17.851, "shear_modulus_gpa": 9.282, "electronic_dielectric_constant": 13.036, "hse06_gap_between_levels_at_gamma_ev": 0.579, "failures": [], "structure_from_the_learned_potential": {"cubic_cell_side_angstrom": 14.567, "positions_angstrom": {"As": [[9.795, 9.898, 3.146], [10.076, 10.155, 7.027], [4.582, 1.131, 2.467], [1.959, 7.821, 10.454], [4.153, 6.205, 7.173], [1.272, 1.069, 7.84], [1.655, 13.338, 8.703], [0.04, 6.26, 10.407], [12.906, 12.226, 4.302], [1.451, 3.082, 0.818], [7.142, 7.598, 8.161], [5.184, 9.98, 12.567], [5.029, 13.466, 14.046], [14.266, 13.818, 7.323], [3.224, 14.289, 0.984], [3.244, 10.978, 11.279]], "Ge": [[8.525, 0.867, 13.104], [2.529, 1.176, 5.693], [11.627, 14.411, 4.322], [0.006, 12.915, 12.729], [3.279, 12.187, 7.291], [14.415, 9.823, 5.121], [4.388, 14.125, 6.16], [11.662, 3.703, 4.804], [7.388, 11.295, 12.16], [11.832, 4.116, 13.586], [3.824, 10.056, 8.511], [7.568, 13.76, 11.402], [13.835, 6.357, 5.209], [8.598, 10.819, 14.354], [1.029, 10.607, 12.555], [10.201, 4.875, 6.453], [1.508, 5.106, 13.911], [3.785, 6.332, 9.609], [3.37, 3.28, 2.469]], "Si": [[8.342, 4.805, 0.286], [6.067, 1.89, 0.843], [6.785, 11.133, 5.39], [11.279, 0.236, 10.765], [10.304, 7.986, 6.162], [13.078, 11.774, 1.933], [4.898, 11.182, 0.027], [6.882, 3.806, 1.793], [1.089, 4.519, 11.578], [1.701, 8.813, 8.273], [5.118, 8.388, 7.201], [0.327, 13.248, 5.075], [2.842, 1.57, 14.12], [1.945, 6.941, 6.886], [9.123, 11.171, 5.058], [1.386, 9.461, 0.071], [3.831, 13.197, 12.029], [13.347, 7.1, 12.218], [8.17, 9.771, 8.428], [10.232, 3.099, 3.022]], "Te": [[13.937, 2.7, 12.045], [3.093, 3.838, 10.211], [9.362, 2.709, 7.773], [7.902, 2.909, 3.935], [9.287, 13.995, 9.413], [13.74, 4.423, 3.441], [10.508, 11.938, 1.618], [10.475, 5.185, 1.563], [13.099, 13.08, 10.515], [6.085, 7.165, 10.548], [2.815, 7.33, 14.545], [3.259, 3.578, 5.062], [6.751, 10.51, 1.592], [11.884, 8.303, 4.212], [9.053, 9.802, 10.789], [6.686, 3.232, 8.467], [12.242, 1.618, 6.215], [5.638, 8.943, 4.786], [13.983, 9.729, 7.771], [13.714, 6.03, 14.544], [7.338, 7.05, 14.384], [0.88, 0.7, 3.741], [5.25, 14.249, 10.231], [11.829, 2.61, 9.983], [13.782, 9.378, 1.416], [5.0, 2.541, 13.211], [2.144, 11.512, 5.006], [8.519, 6.445, 5.195], [6.71, 11.728, 7.858], [13.258, 9.587, 11.764], [0.39, 5.02, 7.243], [5.677, 13.067, 4.14], [14.162, 13.65, 0.672], [1.535, 7.659, 4.466], [11.554, 1.192, 2.061], [4.946, 5.368, 2.081], [10.992, 0.116, 13.238], [8.516, 3.525, 12.658], [11.264, 6.635, 8.04], [1.851, 0.287, 12.037], [9.26, 13.695, 5.064], [9.715, 8.481, 14.17], [6.488, 0.946, 6.833], [2.96, 10.681, 1.565], [11.119, 6.032, 11.813], [7.925, 0.225, 0.96]]}}, "structure_relaxed_by_dft": {"cubic_cell_side_angstrom": 14.626, "positions_angstrom": {"As": [[9.826, 9.907, 3.187], [10.08, 10.205, 7.067], [4.551, 1.087, 2.395], [1.898, 7.898, 10.66], [4.172, 6.38, 7.344], [1.235, 1.135, 7.845], [1.666, 13.449, 8.744], [14.51, 6.438, 10.536], [13.171, 12.214, 4.336], [1.41, 2.976, 0.683], [7.193, 7.694, 8.31], [5.347, 9.934, 12.462], [5.096, 13.469, 13.929], [14.397, 13.871, 7.289], [3.284, 14.252, 0.855], [3.475, 10.935, 11.207]], "Ge": [[8.526, 0.894, 13.095], [2.528, 1.251, 5.701], [11.791, 14.393, 4.319], [0.019, 12.642, 12.748], [3.373, 12.395, 7.345], [14.478, 9.878, 5.282], [4.464, 14.315, 6.14], [11.716, 3.695, 4.844], [7.46, 11.368, 12.228], [11.872, 4.028, 13.784], [3.723, 10.291, 8.671], [7.582, 13.842, 11.38], [13.846, 6.355, 5.278], [8.791, 11.025, 14.402], [0.714, 10.238, 12.064], [10.234, 4.895, 6.473], [1.427, 5.085, 13.931], [3.781, 6.362, 9.778], [3.328, 3.229, 2.335]], "Si": [[8.337, 4.847, 0.286], [6.078, 1.859, 0.811], [6.812, 11.279, 5.484], [11.381, 0.205, 10.796], [10.341, 8.045, 6.197], [13.315, 11.734, 1.991], [4.973, 11.175, 14.459], [6.875, 3.796, 1.756], [0.96, 4.6, 11.587], [1.668, 8.919, 8.493], [5.141, 8.554, 7.539], [0.515, 13.262, 5.08], [2.838, 1.452, 14.053], [1.961, 7.09, 7.06], [9.16, 11.187, 5.094], [1.318, 9.443, 14.349], [3.956, 13.244, 11.834], [13.154, 7.109, 12.403], [8.187, 9.896, 8.506], [10.29, 3.112, 3.034]], "Te": [[13.967, 2.704, 12.094], [3.007, 3.874, 10.283], [9.451, 2.681, 7.789], [7.925, 2.967, 3.908], [9.367, 14.187, 9.404], [13.81, 4.4, 3.495], [10.758, 11.945, 1.817], [10.471, 5.217, 1.587], [13.111, 12.988, 10.591], [6.182, 7.013, 10.686], [2.749, 7.297, 14.587], [3.143, 3.663, 4.916], [6.767, 10.604, 1.511], [11.956, 8.391, 4.245], [9.225, 10.1, 10.737], [6.813, 3.312, 8.536], [12.283, 1.586, 6.244], [5.48, 9.15, 5.087], [14.026, 9.855, 7.97], [13.688, 5.998, 0.044], [7.366, 7.142, 14.575], [1.02, 0.621, 3.684], [5.301, 14.576, 10.177], [11.967, 2.588, 10.028], [14.075, 9.353, 1.538], [5.001, 2.535, 13.237], [2.293, 11.466, 5.107], [8.562, 6.487, 5.218], [6.786, 11.927, 7.936], [12.688, 9.548, 12.372], [0.438, 5.126, 7.368], [5.778, 13.193, 4.143], [14.141, 13.638, 0.589], [1.536, 7.703, 4.615], [11.624, 1.185, 2.066], [4.917, 5.336, 2.003], [10.99, 0.101, 13.262], [8.446, 3.561, 12.696], [11.312, 6.676, 8.05], [1.821, 0.091, 12.001], [9.384, 13.705, 5.038], [9.771, 8.504, 14.21], [6.556, 1.108, 6.752], [2.947, 10.638, 1.247], [11.031, 5.832, 11.943], [7.992, 0.233, 0.92]]}}, "run_times": ["melt and quench on a learned NEP in LAMMPS, and an anneal on PET-MAD-S 1.6, 6 runs (95 to 101 atoms): 695 to 1,445 s each on 4 vCPUs (AMD EPYC, Intel Xeon).", "r²SCAN+rVV10 relaxation in VASP, 6 runs (95 to 101 atoms): 507 to 1,463 s each on 16 vCPUs (AMD EPYC, Intel Xeon).", "r²SCAN response to a field in VASP, with no result: 81 s on 16 vCPUs (AMD EPYC).", "r²SCAN+rVV10 elastic constants in VASP, 6 runs (95 to 101 atoms): 637 to 1,037 s each on 16 vCPUs (AMD EPYC, Intel Xeon).", "HSE06 levels in VASP, 4 runs (95 to 101 atoms): 148 to 309 s each on 16 vCPUs (AMD EPYC).", "r²SCAN optical spectrum in VASP, 4 runs (95 to 101 atoms): 394 to 666 s each on 16 vCPUs (AMD EPYC, Intel Xeon).", "r²SCAN response to a field in VASP, 3 runs (99 to 101 atoms): 1,749 to 3,674 s each on 16 vCPUs (AMD EPYC, Intel Xeon).", "r²SCAN+rVV10 force constants in VASP, 3 runs (99 to 101 atoms): 508 to 576 s each on 16 vCPUs (AMD EPYC)."]}